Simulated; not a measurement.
{"material": "Sr₀.₅Pb₀.₅HfO₃/PbSnO₃ on PbSnO₃(001)", "family": "junctions of perovskite oxides", "design": {"substrate": "PbSnO3", "face": "001", "first": "Sr0.5Pb0.5HfO3", "second": "PbSnO3"}, "junction": "Sr₀.₅Pb₀.₅HfO₃/PbSnO₃ on PbSnO₃(001)", "structure": "perovskite", "substrate": "PbSnO₃", "face": "(001)", "method": {"program": "dft", "version": "0.2.0 for most permittivities and relaxations of superlattices", "settings": "PAW at 520 eV. Each layer is relaxed in r²SCAN as a strained bulk crystal. Its band edges are those of a dielectric-dependent hybrid, which is PBE0 with its share of exact exchange set once to the inverse of the layer's electronic permittivity in r²SCAN. r²SCAN adds the shifts from a finer k-mesh and from spin–orbit coupling. The potentials at the atoms of an r²SCAN superlattice line up the two layers, whose middles are held while the interfaces relax, and the barriers are the mean of its two interfaces'."}, "check_against_measurements": {"summary": "The barrier for holes was compared with five measured junctions (Schafranek et al., 2011; Treske et al., 2015; Baniecki et al., 2017; Kim et al., 2019; Hoffmann et al., 2026), which are too few for a verdict. Two of the five are photoemission values that their authors think 0.3 and 0.4 eV too small, and two more junctions were left out since laboratories disagree. Its mean error was 0.58 eV in a value, more than the measured values' mean size of 0.34 eV, and 0.43 eV in a change between two junctions, which beats predicting no change (0.73 eV) only through one of the five. Two barriers calculated as 1.1 eV were measured as 0.16 and 0.30 eV, and one calculated as −0.54 eV as 0.15 eV. HSE06, which hadn't been chosen beforehand, did better on the same five, with 0.37 eV in a value and 0.16 eV in a change. The barrier for electrons did worse than predicting no change, with a mean error of 1.2 eV on six junctions, whose values were derived from valence offsets and gaps, or from tunnelling fits that their authors call underestimates (Kim et al., 2017 and 2019; Cho et al., 2021). Alloys and the gaps are unchecked.", "properties": {"barrier for holes": {"bar": "missed, with too few cases, an error in a change of 0.43 eV, against a bar of 0.35 and 0.73 for predicting no change, and an error in a value of 0.58 eV, against a bar of 0.17", "least_change_taken_as_resolved": "0.75 eV"}}, "failed": {"barrier for electrons": "an error in a change of 0.83 eV, against a bar of 0.13 and 0.27 for predicting no change"}}, "warnings": "An alloy is one small ordered cell, the interfaces are undoped, and the atoms don't vibrate. Whether a layer could be grown, or would relax its strain, separate or take another structure, is untested. Each bulk layer keeps a centre of inversion, so a ferroelectric is calculated unpolarised. The superlattice's free planes can polarise. In five junctions with a titanate, barring their moves in the plane changed the r²SCAN line-up by up to 0.05 eV. Relaxed in the DFT code's r²SCAN, eleven alloys' lattice constants lay from 0.1% below to 0.8% above the interpolated ones, so an alloy's strains can be out by that much. Two B cations in equal amounts are in rock-salt order, whose gap may be far from a random alloy's. The layers share an AO plane at one interface and a BO₂ plane at the other, and the barriers are the mean of the two. Those planes leave no charge even where the cations' valences differ, so any electron gas is left out.", "definitions": "The barrier for electrons is the second layer's conduction edge less the first's, and that for holes is the first's valence edge less the second's. Of the four methods, the last is the result, and the only one that the check against measurements speaks of. The substrate only sets the lattice in the plane. Strain is positive under tension, against a lattice that in an alloy is interpolated linearly between calculated ones.", "barriers_from_the_first_layer_into_the_second_eV": {"r²SCAN": {"electrons": -1.918, "holes": 0.27}, "HSE06": {"electrons": -1.953, "holes": 0.38}, "dielectric-dependent hybrid": {"electrons": -2.044, "holes": 0.236}, "that hybrid with spin–orbit coupling": {"electrons": -1.465, "holes": 0.257}}, "calculated_alignment": "staggered (type II)", "layers": [{"material": "Sr₀.₅Pb₀.₅HfO₃", "is_an_ordered_model_of_an_alloy": true, "strains_along_the_cell_vectors_in_the_plane_percent": [-0.66, -0.66], "principal_strains_in_the_plane_percent": [-0.66, -0.66], "strain_along_the_growth_percent": 0.48, "mean_bonds_A": {"Hf–O": 2.081}, "mean_B_O_B_angles_degrees": {"in the plane": 157.6, "across the plane": 159.5}, "electronic_permittivity_r2scan": 4.86, "share_of_exact_exchange": 0.206, "orbitals_of_the_edges_r2scan": {"valence": {"O 2p": 0.762, "Pb 6s": 0.231}, "conduction": {"O 2s": 0.108, "O 2p": 0.125, "Hf 5s": 0.006, "Hf 6s": 0.014, "Hf 5d": 0.082, "Sr 5s": 0.074, "Pb 6p": 0.586}}, "gap_eV": {"r²SCAN": 3.839, "HSE06": 4.451, "dielectric-dependent hybrid": 4.829, "that hybrid with spin–orbit coupling": 4.212}, "structure_before_relaxing_A": {"symbols": ["O", "O", "O", "O", "O", "O", "O", "O", "O", "O", "O", "O", "Hf", "Hf", "Hf", "Hf", "Sr", "Pb", "Sr", "Pb"], "cell": [[5.759, 0.0, 0.0], [0.0, 5.759, 0.0], [0.0, 0.0, 8.230413]], "positions": [[1.295775, 1.583725, -0.205765], [4.175275, 1.295775, 0.205765], [1.583725, 4.463225, -0.205765], [4.463225, 4.175275, 0.205765], [0.287943, 0.0, 2.057603], [2.591557, 2.8795, 2.057603], [1.295775, 1.583725, 4.320972], [4.175275, 1.295775, 3.909441], [1.583725, 4.463225, 4.320972], [4.463225, 4.175275, 3.909441], [-0.287943, 0.0, 6.17281], [3.167443, 2.8795, 6.17281], [0.0, 0.0, 0.0], [2.8795, 2.8795, 0.0], [0.0, 0.0, 4.115207], [2.8795, 2.8795, 4.115207], [2.8795, 0.0, 2.057603], [0.0, 2.8795, 2.057603], [2.8795, 0.0, 6.17281], [0.0, 2.8795, 6.17281]]}, "structure_after_relaxing_A": {"symbols": ["O", "O", "O", "O", "O", "O", "O", "O", "O", "O", "O", "O", "Hf", "Hf", "Hf", "Hf", "Sr", "Pb", "Sr", "Pb"], "cell": [[5.759, 0.0, 0.0], [0.0, 5.759, 0.0], [0.0, 0.0, 8.237754]], "positions": [[1.256334, 1.624561, 7.920476], [4.091348, 1.21388, 0.232377], [1.667652, 4.54512, 8.005377], [4.502666, 4.134439, 0.317277], [0.366444, 0.081174, 2.059438], [2.512485, 2.91563, 2.059438], [1.256334, 1.624561, 4.436154], [4.091348, 1.21388, 3.8865], [1.667652, 4.54512, 4.351253], [4.502666, 4.134439, 3.8016], [5.392556, -0.081174, 6.178315], [3.246515, 2.84337, 6.178315], [-0.0, 0.0, 0.0], [2.8795, 2.8795, 0.0], [-0.0, 0.0, 4.118877], [2.8795, 2.8795, 4.118877], [2.904316, -0.132151, 2.059438], [-0.022449, 2.791034, 2.059438], [2.854684, 0.132151, 6.178315], [0.022449, 2.967966, 6.178315]]}}, {"material": "PbSnO₃", "is_an_ordered_model_of_an_alloy": false, "strains_along_the_cell_vectors_in_the_plane_percent": [0.0, 0.0], "principal_strains_in_the_plane_percent": [0.0, 0.0], "strain_along_the_growth_percent": -0.24, "mean_bonds_A": {"Sn–O": 2.066}, "mean_B_O_B_angles_degrees": {"in the plane": 160.4, "across the plane": 159.3}, "electronic_permittivity_r2scan": 5.58, "share_of_exact_exchange": 0.179, "orbitals_of_the_edges_r2scan": {"valence": {"O 2p": 0.794, "Pb 6s": 0.194, "Pb 6p": 0.005}, "conduction": {"O 2s": 0.125, "O 2p": 0.263, "Sn 5s": 0.56, "Pb 6s": 0.045, "Pb 6p": 0.006}}, "gap_eV": {"r²SCAN": 2.191, "HSE06": 2.878, "dielectric-dependent hybrid": 3.022, "that hybrid with spin–orbit coupling": 3.003}, "structure_before_relaxing_A": {"symbols": ["O", "O", "O", "O", "O", "O", "O", "O", "O", "O", "O", "O", "Sn", "Sn", "Sn", "Sn", "Pb", "Pb", "Pb", "Pb"], "cell": [[5.759, 0.0, 0.0], [0.0, 5.759, 0.0], [0.0, 0.0, 8.144]], "positions": [[1.295775, 1.583725, -0.203611], [4.175275, 1.295775, 0.203611], [1.583725, 4.463225, -0.203611], [4.463225, 4.175275, 0.203611], [0.287934, 0.0, 2.036], [2.591566, 2.8795, 2.036], [1.295775, 1.583725, 4.275611], [4.175275, 1.295775, 3.868389], [1.583725, 4.463225, 4.275611], [4.463225, 4.175275, 3.868389], [-0.287934, 0.0, 6.108], [3.167434, 2.8795, 6.108], [0.0, 0.0, 0.0], [2.8795, 2.8795, 0.0], [0.0, 0.0, 4.072], [2.8795, 2.8795, 4.072], [2.8795, 0.0, 2.036], [0.0, 2.8795, 2.036], [2.8795, 0.0, 6.108], [0.0, 2.8795, 6.108]]}, "structure_after_relaxing_A": {"symbols": ["O", "O", "O", "O", "O", "O", "O", "O", "O", "O", "O", "O", "Sn", "Sn", "Sn", "Sn", "Pb", "Pb", "Pb", "Pb"], "cell": [[5.759, 0.0, 0.0], [0.0, 5.759, 0.0], [0.0, 0.0, 8.124748]], "positions": [[1.300225, 1.57681, 7.831419], [4.179725, 1.30269, 0.293329], [1.579275, 4.45631, 7.831419], [4.458775, 4.18219, 0.293329], [0.369822, 0.029134, 2.031187], [2.509678, 2.908634, 2.031187], [1.300225, 1.57681, 4.355703], [4.179725, 1.30269, 3.769045], [1.579275, 4.45631, 4.355703], [4.458775, 4.18219, 3.769045], [5.389178, -0.029134, 6.093561], [3.249322, 2.850366, 6.093561], [0.0, -0.0, 0.0], [2.8795, 2.8795, 0.0], [0.0, -0.0, 4.062374], [2.8795, 2.8795, 4.062374], [2.92934, -0.06949, 2.031187], [-0.04984, 2.81001, 2.031187], [2.82966, 0.06949, 6.093561], [0.04984, 2.94899, 6.093561]]}}], "superlattice": {"thicknesses_A": {"PbSnO₃": 22.3, "Sr₀.₅Pb₀.₅HfO₃": 26.8}, "atoms_held": [1, 3, 6, 8, 11, 14, 17, 20, 23, 26, 29, 31, 34, 36, 39, 42, 45, 48, 51, 53, 56, 59, 63, 66, 70, 73, 76, 79, 82, 85, 89, 92, 95, 98, 102, 105, 108, 111, 115, 118], "structure_before_relaxing_A": {"symbols": ["O", "O", "O", "O", "O", "O", "O", "O", "O", "O", "O", "O", "O", "O", "O", "O", "O", "O", "O", "O", "O", "O", "O", "O", "O", "O", "O", "O", "O", "O", "O", "O", "O", "Sn", "Sn", "Sn", "Sn", "Sn", "Sn", "Sn", "Sn", "Sn", "Sn", "Sn", "Pb", "Pb", "Pb", "Pb", "Pb", "Pb", "Pb", "Pb", "Pb", "Pb", "Pb", "O", "O", "O", "O", "O", "O", "O", "O", "O", "O", "O", "O", "O", "O", "O", "O", "O", "O", "O", "O", "O", "O", "O", "O", "O", "O", "O", "O", "O", "O", "O", "O", "O", "O", "O", "O", "O", "O", "O", "Hf", "Hf", "Hf", "Hf", "Hf", "Hf", "Hf", "Hf", "Hf", "Hf", "Hf", "Hf", "Hf", "Sr", "Sr", "Sr", "Pb", "Pb", "Pb", "Sr", "Sr", "Sr", "Sr", "Pb", "Pb", "Pb"], "cell": [[5.759, 0.0, 0.0], [0.0, 5.759, 0.0], [0.0, 0.0, 49.115758]], "positions": [[1.300225, 1.57681, 48.822428], [1.300225, 1.57681, 7.831419], [1.300225, 1.57681, 15.956167], [4.179725, 1.30269, 8.418077], [4.179725, 1.30269, 16.542825], [1.579275, 4.45631, 48.822428], [1.579275, 4.45631, 7.831419], [1.579275, 4.45631, 15.956167], [4.458775, 4.18219, 8.418077], [4.458775, 4.18219, 16.542825], [0.369822, 0.029134, 2.031187], [0.369822, 0.029134, 10.155935], [0.369822, 0.029134, 18.280683], [2.509678, 2.908634, 2.031187], [2.509678, 2.908634, 10.155935], [2.509678, 2.908634, 18.280683], [1.300225, 1.57681, 4.355703], [1.300225, 1.57681, 12.480451], [1.300225, 1.57681, 20.605199], [4.179725, 1.30269, 3.769045], [4.179725, 1.30269, 11.893793], [4.179725, 1.30269, 20.018541], [1.579275, 4.45631, 4.355703], [1.579275, 4.45631, 12.480451], [1.579275, 4.45631, 20.605199], [4.458775, 4.18219, 3.769045], [4.458775, 4.18219, 11.893793], [4.458775, 4.18219, 20.018541], [5.389178, 5.729866, 6.093561], [5.389178, 5.729866, 14.218309], [3.249322, 2.850366, 6.093561], [3.249322, 2.850366, 14.218309], [3.249322, 2.850366, 22.343057], [0.0, 0.0, 0.0], [0.0, 0.0, 8.124748], [0.0, 0.0, 16.249496], [2.8795, 2.8795, 8.124748], [2.8795, 2.8795, 16.249496], [0.0, 0.0, 4.062374], [0.0, 0.0, 12.187122], [0.0, 0.0, 20.31187], [2.8795, 2.8795, 4.062374], [2.8795, 2.8795, 12.187122], [2.8795, 2.8795, 20.31187], [2.92934, 5.68951, 2.031187], [2.92934, 5.68951, 10.155935], [2.92934, 5.68951, 18.280683], [5.70916, 2.81001, 2.031187], [5.70916, 2.81001, 10.155935], [5.70916, 2.81001, 18.280683], [2.82966, 0.06949, 6.093561], [2.82966, 0.06949, 14.218309], [0.04984, 2.94899, 6.093561], [0.04984, 2.94899, 14.218309], [0.04984, 2.94899, 22.343057], [1.256334, 1.624561, 24.085218], [1.256334, 1.624561, 32.322972], [1.256334, 1.624561, 40.560726], [4.091348, 1.21388, 24.634873], [4.091348, 1.21388, 32.872627], [4.091348, 1.21388, 41.110381], [4.091348, 1.21388, 0.232377], [1.667652, 4.54512, 24.170119], [1.667652, 4.54512, 32.407873], [1.667652, 4.54512, 40.645627], [4.502666, 4.134439, 24.719773], [4.502666, 4.134439, 32.957527], [4.502666, 4.134439, 41.195281], [4.502666, 4.134439, 0.317277], [0.366444, 0.081174, 26.461934], [0.366444, 0.081174, 34.699688], [0.366444, 0.081174, 42.937442], [2.512485, 2.91563, 26.461934], [2.512485, 2.91563, 34.699688], [2.512485, 2.91563, 42.937442], [1.256334, 1.624561, 28.83865], [1.256334, 1.624561, 37.076404], [1.256334, 1.624561, 45.314158], [4.091348, 1.21388, 28.288996], [4.091348, 1.21388, 36.52675], [4.091348, 1.21388, 44.764504], [1.667652, 4.54512, 28.753749], [1.667652, 4.54512, 36.991503], [1.667652, 4.54512, 45.229257], [4.502666, 4.134439, 28.204096], [4.502666, 4.134439, 36.44185], [4.502666, 4.134439, 44.679604], [5.392556, 5.677826, 22.343057], [5.392556, 5.677826, 30.580811], [5.392556, 5.677826, 38.818565], [5.392556, 5.677826, 47.056319], [3.246515, 2.84337, 30.580811], [3.246515, 2.84337, 38.818565], [3.246515, 2.84337, 47.056319], [0.0, 0.0, 24.402496], [0.0, 0.0, 32.64025], [0.0, 0.0, 40.878004], [2.8795, 2.8795, 24.402496], [2.8795, 2.8795, 32.64025], [2.8795, 2.8795, 40.878004], [2.8795, 2.8795, 0.0], [0.0, 0.0, 28.521373], [0.0, 0.0, 36.759127], [0.0, 0.0, 44.996881], [2.8795, 2.8795, 28.521373], [2.8795, 2.8795, 36.759127], [2.8795, 2.8795, 44.996881], [2.904316, 5.626849, 26.461934], [2.904316, 5.626849, 34.699688], [2.904316, 5.626849, 42.937442], [5.736551, 2.791034, 26.461934], [5.736551, 2.791034, 34.699688], [5.736551, 2.791034, 42.937442], [2.854684, 0.132151, 22.343057], [2.854684, 0.132151, 30.580811], [2.854684, 0.132151, 38.818565], [2.854684, 0.132151, 47.056319], [0.022449, 2.967966, 30.580811], [0.022449, 2.967966, 38.818565], [0.022449, 2.967966, 47.056319]]}, "structure_after_relaxing_A": {"symbols": ["O", "O", "O", "O", "O", "O", "O", "O", "O", "O", "O", "O", "O", "O", "O", "O", "O", "O", "O", "O", "O", "O", "O", "O", "O", "O", "O", "O", "O", "O", "O", "O", "O", "Sn", "Sn", "Sn", "Sn", "Sn", "Sn", "Sn", "Sn", "Sn", "Sn", "Sn", "Pb", "Pb", "Pb", "Pb", "Pb", "Pb", "Pb", "Pb", "Pb", "Pb", "Pb", "O", "O", "O", "O", "O", "O", "O", "O", "O", "O", "O", "O", "O", "O", "O", "O", "O", "O", "O", "O", "O", "O", "O", "O", "O", "O", "O", "O", "O", "O", "O", "O", "O", "O", "O", "O", "O", "O", "O", "Hf", "Hf", "Hf", "Hf", "Hf", "Hf", "Hf", "Hf", "Hf", "Hf", "Hf", "Hf", "Hf", "Sr", "Sr", "Sr", "Pb", "Pb", "Pb", "Sr", "Sr", "Sr", "Sr", "Pb", "Pb", "Pb"], "cell": [[5.759, 0.0, 0.0], [0.0, 5.759, 0.0], [0.0, 0.0, 49.115758]], "positions": [[1.300933, 1.559591, 48.794082], [1.300225, 1.57681, 7.831419], [1.29372, 1.581368, 15.959861], [4.179725, 1.30269, 8.418077], [4.173881, 1.293687, 16.540916], [1.597726, 4.479903, 48.819683], [1.579275, 4.45631, 7.831419], [1.585207, 4.458831, 15.962668], [4.458775, 4.18219, 8.418077], [4.474386, 4.166138, 16.540538], [0.371238, 0.048113, 2.02576], [0.369822, 0.029134, 10.155935], [0.366547, 0.044336, 18.287098], [2.549721, 2.863412, 2.043909], [2.509678, 2.908634, 10.155935], [2.507818, 2.88713, 18.283203], [1.277511, 1.59895, 4.349324], [1.300225, 1.57681, 12.480451], [1.289144, 1.582072, 20.636463], [4.163466, 1.281853, 3.773811], [4.179725, 1.30269, 11.893793], [4.129122, 1.247495, 20.071921], [1.606409, 4.483722, 4.338739], [1.579275, 4.45631, 12.480451], [1.612832, 4.483276, 20.614393], [4.496239, 4.149896, 3.773227], [4.458775, 4.18219, 11.893793], [4.485047, 4.148435, 20.026131], [5.388941, 5.724341, 6.091702], [5.389178, 5.729866, 14.218309], [3.248466, 2.853074, 6.093017], [3.249322, 2.850366, 14.218309], [3.224672, 2.830961, 22.338574], [0.002747, -0.007335, -0.030709], [0.0, 0.0, 8.124748], [-0.000812, -0.003288, 16.251198], [2.8795, 2.8795, 8.124748], [2.881805, 2.877426, 16.250265], [0.002831, -0.000661, 4.058151], [0.0, 0.0, 12.187122], [0.002646, -0.01022, 20.322223], [2.880288, 2.88334, 4.065244], [2.8795, 2.8795, 12.187122], [2.877985, 2.883328, 20.314699], [2.913963, 5.731292, 2.018054], [2.92934, 5.68951, 10.155935], [2.921335, 5.694493, 18.298862], [5.714147, 2.805207, 2.039489], [5.70916, 2.81001, 10.155935], [5.715778, 2.795133, 18.273799], [2.832902, 0.073653, 6.09557], [2.82966, 0.06949, 14.218309], [0.045312, 2.952845, 6.093778], [0.04984, 2.94899, 14.218309], [0.050935, 2.95618, 22.327809], [1.259465, 1.626843, 24.109136], [1.256334, 1.624561, 32.322972], [1.255658, 1.623353, 40.562028], [4.094605, 1.217958, 24.633393], [4.091348, 1.21388, 32.872627], [4.089398, 1.211601, 41.108279], [4.154935, 1.254341, 0.201867], [1.669454, 4.547958, 24.178219], [1.667652, 4.54512, 32.407873], [1.666743, 4.54454, 40.644257], [4.500499, 4.141934, 24.711023], [4.502666, 4.134439, 32.957527], [4.502864, 4.132911, 41.192222], [4.490995, 4.156862, 0.240325], [0.361667, 0.079012, 26.458751], [0.366444, 0.081174, 34.699688], [0.361333, 0.07295, 42.938598], [2.51837, 2.919084, 26.458044], [2.512485, 2.91563, 34.699688], [2.513799, 2.91834, 42.934065], [1.256009, 1.627055, 28.833134], [1.256334, 1.624561, 37.076404], [1.253887, 1.623343, 45.296337], [4.090251, 1.214345, 28.289598], [4.091348, 1.21388, 36.52675], [4.086038, 1.205631, 44.763222], [1.668604, 4.547678, 28.749761], [1.667652, 4.54512, 36.991503], [1.668876, 4.543287, 45.223197], [4.504284, 4.135446, 28.204771], [4.502666, 4.134439, 36.44185], [4.50578, 4.127124, 44.687234], [5.399189, 5.708025, 22.341774], [5.394355, 5.679696, 30.579661], [5.392556, 5.677826, 38.818565], [5.389983, 5.680325, 47.050675], [3.24513, 2.844988, 30.579461], [3.246515, 2.84337, 38.818565], [3.226373, 2.832808, 47.051163], [0.004526, 0.003197, 24.405057], [0.0, 0.0, 32.64025], [-0.001268, -0.000471, 40.877083], [2.882821, 2.882113, 24.40275], [2.8795, 2.8795, 32.64025], [2.879707, 2.878641, 40.876611], [2.874927, 2.890493, -0.017929], [-0.000876, 0.002186, 28.520793], [0.0, 0.0, 36.759127], [0.001219, -0.000961, 44.994594], [2.881194, 2.881798, 28.519918], [2.8795, 2.8795, 36.759127], [2.878199, 2.874295, 44.991887], [2.904149, 5.63177, 26.458802], [2.904316, 5.626849, 34.699688], [2.902458, 5.624409, 42.935868], [5.741139, 2.798392, 26.453474], [5.736551, 2.791034, 34.699688], [5.738574, 2.794857, 42.939993], [2.857496, 0.13294, 22.3516], [2.854418, 0.132644, 30.579701], [2.854684, 0.132151, 38.818565], [2.852045, 0.126497, 47.046149], [0.023226, 2.967421, 30.578601], [0.022449, 2.967966, 38.818565], [0.021402, 2.968792, 47.067211]]}}, "run_times": ["r²SCAN relaxation of a strained layer in the DFT code, 4 runs (20 atoms): 55 to 134 s each on 16 vCPUs (AMD EPYC, Intel Xeon).", "r²SCAN bands and permittivity of a strained layer in the DFT code, 2 runs (20 atoms): 96 to 135 s each on 16 vCPUs (AMD EPYC).", "r²SCAN, HSE06, dielectric-dependent hybrid and spin–orbit levels of a strained layer in the DFT code, 2 runs (20 atoms): 162 to 180 s each on 16 vCPUs (AMD EPYC).", "r²SCAN relaxation of the superlattice (120 atoms): 230 s on 16 vCPUs (AMD EPYC)."]}